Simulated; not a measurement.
{"material": "Ni₂Si on Ga₂AsSb(001)", "family": "semiconductors under one contact", "design": {"semiconductor": "Ga2AsSb", "face": "(001)", "contact": "Ni2Si"}, "name": "Ni₂Si on Ga₂AsSb(001)", "semiconductor": "Ga2AsSb", "semiconductor_face": "(001)", "contact": "Ni2Si", "contact_structure": "Co₂Si type", "contact_space_group": "Pnma", "spin": "none, so any magnetic order is left out", "terminating_element": null, "segregated_element": null, "method": "Periodic cells of alternating semiconductor and contact, each with two interfaces and its own orientation of the contact, which takes the strain. The learned potential PET-MAD chose each cell's endings and arrangement. Our DFT code then relaxed all but the semiconductor's middle in r²SCAN (PAW, 480 eV). A barrier joins r²SCAN's Fermi level to the bulk's HSE06 band edges through the electrostatic potential in that middle, with spin–orbit coupling in the valence edge. It and the interface energy are means of the cell's two interfaces. The interface energy is against the bulk semiconductor and the strained contact, whose strain energy is the learned potential's, at the chemical potentials given, and against the pure element for any added atoms. A relaxation has settled once its forces are under 0.12 eV/Å and the next step promises under 0.03 eV, or once they are under 0.35 eV/Å and two steps have gained under 0.03 eV.", "check_against_measurements": {"summary": "The calculated electron barriers were compared with 84 published values, for cleanly laid metals and a few silicides on 16 semiconductors, and their difference between two semiconductors under one contact was 0.42 eV off (root mean square), or 0.38 eV without two partly finished cases. Diamond, SiC, GaN and ZnO were then set aside, as their barriers had been 0.6 to 1.2 eV off in separate checks of changing the contact, and on the other eleven it was 0.30 eV off, against 0.58 eV for predicting none, with barriers that were 0.16 eV too low on average, and nearly 0.4 eV on ZnS, ZnTe and CdTe. The difference between two contacts on one III–V crystal was worse than predicting none, and so was that between two nitrides or other such compounds on Si or Ge. On Ge, counting a later comparison, six of the seven contacts that were calculated under 0.35 eV measure 0.49 to 0.60. The ordered alloys, InAs, GaSb, AlSb, AlP, BP, BAs, BeTe, CdSe, the polar faces of CdS, compound contacts on any of these but Si and Ge, hole barriers, interface energies and the effect of changing the face are unchecked.", "properties": {"electron barrier": {"bar": "missed, with an error in a change of 0.42 eV, against a bar of 0.40 and 1.50 for predicting no change, once two partly finished cases are counted", "least_change_taken_as_resolved": "0.45 eV"}}, "failed": {"a barrier's change between two contacts on one III–V crystal": "an error in a change of 0.22 eV, against a bar of 0.40 and 0.17 for predicting no change", "a barrier's change between two nitrides or other such compounds on Si or Ge": "an error in a change of 0.36 eV, against a bar of 0.40 and 0.26 for predicting no change"}}, "notes": ["arsenic's chemical potential is against its layers as r²SCAN relaxed them, which lie much further apart than in grey arsenic", "every interface is clean and at 0 K; the search lets the outer 3 to 4 Å of each crystal mix, which for a reactive metal can take up most or all of the contact, as that may be only 11 Å thick", "the search is short and can miss the lowest arrangement, and the barriers have no image lowering or band bending", "the k-mesh is shifted to leave out the zone's centre, so states at a band's very edge aren't sampled; a negative barrier means that the Fermi level lies in the band, and its size is rough", "VASP supplied the band edges' small steps from the k-mesh to the true extrema, and the spin–orbit shift", "Ga₂AsSb is an ordered crystal, which stands for the alloy with equal parts", "a parent compound's calculated gap is 0.2 to 0.4 eV too narrow, so this crystal's is probably narrower than the real alloy's"], "caution": "Some of these results are doubtful; see the notes after them.", "electron_barrier_eV": 0.19, "hole_barrier_eV": 0.22, "hse06_band_gap_eV": 0.41, "interface_energy_J_per_m2": 1.3, "values_are": "means over the cells", "cells_without_a_result": 0, "barrier_standard_error_eV": 0.08, "barrier_standard_error_is": "from the 0.14 eV by which such a contact's cells usually scatter", "chemical_potentials_against_the_elements_eV": {"Ga": -0.2, "As": -0.41, "Sb": -0.41, "Ni": -0.4, "Si": -0.79}, "cells": [{"contact_face": "(010)", "contact_strains_percent": [3.5, -2.5], "area_angstrom2": 104.6, "formula": "As32Ga57Ni96Sb24Si48", "electron_barrier_eV": 0.29, "hole_barrier_eV": 0.12, "interface_energy_J_per_m2": 1.33, "rough_electron_barriers_at_the_semiconductors_upper_and_lower_faces_from_the_field_in_its_middle_eV": [0.44, 0.14], "k_mesh": [4, 2, 1], "largest_force_eV_per_angstrom": 0.103, "relaxation_settled": true, "thickest_mixed_layer_angstrom": 0.0, "contact_atoms": 144, "contact_atoms_over_3.6_angstrom_from_the_semiconductors": 104, "structure_from_the_learned_potential": {"lattice_angstrom": [[8.351, 0.0, 0.0], [0.0, 12.527, 0.0], [3.903, 4.217, 42.428]], "species": ["Ni", "Ni", "Ni", "Ni", "Ni", "Ni", "Ni", "Si", "Si", "Ni", "Ni", "Si", "Ni", "Si", "Si", "Si", "Ni", "Ni", "Ni", "Si", "Si", "Ni", "Ni", "Si", "Si", "Si", "Ni", "Ni", "Ni", "Ni", "Ni", "Ni", "Si", "Ni", "Ni", "Ni", "Ga", "Ga", "Ga", "As", "As", "As", "As", "As", "As", "Ga", "Ga", "Ga", "Ga", "Ga", "Ga", "Sb", "Sb", "Sb", "Sb", "Sb", "Sb", "Ga", "Ga", "Ga", "Ga", "Ga", "Ga", "As", "As", "As", "As", "As", "As", "Ga", "Ga", "Ga", "Ga", "Ga", "Ga", "Sb", "Sb", "Sb", "Sb", "Sb", "Sb", "Ga", "Ga", "Ga", "Ga", "Ga", "Ga", "As", "As", "As", "As", "As", "As", "Ga", "Ga", "Ga", "Ga", "Ga", "Ga", "Sb", "Sb", "Sb", "Sb", "Sb", "Sb", "Ga", "Ga", "Ga", "Ga", "Ga", "Ga", "As", "As", "As", "As", "As", "As", "Ga", "Ga", "Ga", "Ga", "Ga", "Ga", "Sb", "Sb", "Sb", "Sb", "Sb", "Sb", "Ga", "Ga", "Ga", "Ga", "Ga", "Ga", "As", "As", "As", "As", "As", "As", "Ga", "Ga", "Ga", "Ga", "Ga", "Ga", "As", "As", "Ni", "Ni", "Ni", "Si", "Si", "Ni", "Si", "Ni", "Ni", "Ni", "Si", "Ni", "Si", "Ni", "Si", "Ni", "Ni", "Ni", "Si", "Si", "Si", "Si", "Ni", "Ni", "Si", "Ni", "Si", "Ni", "Ni", "Ni", "Ni", "Ni", "Ni", "Ni", "Ni", "Ni", "Si", "Si", "Si", "Si", "Si", "Si", "Ni", "Ni", "Ni", "Ni", "Ni", "Ni", "Ni", "Ni", "Ni", "Ni", "Ni", "Ni", "Si", "Si", "Si", "Ni", "Ni", "Ni", "Si", "Si", "Si", "Ni", "Ni", "Ni", "Ni", "Ni", "Ni", "Ni", "Ni", "Ni", "Si", "Si", "Si", "Si", "Si", "Si", "Ni", "Ni", "Ni", "Ni", "Ni", "Ni", "Ni", "Ni", "Ni", "Ni", "Ni", "Ni", "Si", "Si", "Si", "Ni", "Ni", "Ni", "Si", "Si", "Si", "Ni", "Ni", "Ni", "Ni", "Ni", "Ni", "Ni", "Ni", "Ni"], "cartesian_positions_angstrom": [[6.571, 6.999, -16.171], [4.228, 5.892, -16.14], [4.56, 2.042, -16.126], [3.807, 11.323, -16.008], [0.457, 12.517, -16.032], [1.094, 2.788, -16.027], [1.643, 6.447, -15.98], [2.668, 0.787, -16.004], [0.026, 4.798, -15.947], [1.532, 10.153, -15.913], [3.338, 8.328, -15.919], [5.495, 9.049, -15.906], [7.353, 10.438, -15.876], [5.905, 12.27, -15.883], [3.172, 3.863, -15.894], [0.145, 8.195, -15.856], [7.061, 1.792, -15.861], [6.066, 4.29, -15.856], [8.046, 6.312, -14.35], [3.229, 10.074, -14.23], [3.079, 6.495, -14.253], [2.849, 2.251, -14.24], [5.452, 10.579, -14.218], [0.597, 1.526, -14.212], [5.52, 2.65, -14.216], [5.676, 6.357, -14.24], [2.138, 12.074, -14.161], [1.763, 4.583, -14.206], [6.889, 8.543, -14.09], [4.714, 0.522, -14.059], [7.691, 3.468, -14.077], [1.648, 8.363, -14.05], [0.232, 10.308, -13.979], [7.305, 12.398, -13.948], [4.319, 4.579, -13.614], [4.265, 8.223, -13.38], [0.115, 5.009, -12.416], [0.017, 7.595, -12.361], [3.098, 0.675, -12.287], [0.746, 11.834, -12.214], [5.847, 12.504, -12.051], [6.152, 3.99, -12.028], [2.475, 4.268, -11.904], [6.033, 8.444, -11.823], [2.375, 8.284, -11.745], [6.22, 1.971, -10.545], [6.349, 6.238, -10.533], [2.27, 2.153, -10.526], [6.032, 10.521, -10.491], [1.833, 10.317, -10.467], [2.295, 6.223, -10.381], [0.058, 2.058, -9.045], [0.094, 6.235, -8.893], [3.98, 10.515, -8.885], [8.14, 10.402, -8.85], [4.238, 2.144, -8.806], [4.338, 6.266, -8.798], [0.001, 0.017, -7.327], [8.354, 4.118, -7.334], [8.336, 8.318, -7.271], [4.165, 12.564, -7.268], [4.196, 4.199, -7.228], [4.176, 8.405, -7.295], [6.264, 0.0, -5.906], [6.264, 4.176, -5.906], [6.264, 8.351, -5.906], [2.088, 12.527, -5.906], [2.088, 4.176, -5.906], [2.088, 8.351, -5.906], [6.264, 10.439, -4.532], [6.264, 2.088, -4.532], [6.264, 6.264, -4.532], [2.088, 10.439, -4.532], [2.088, 2.088, -4.532], [2.088, 6.264, -4.532], [0.0, 10.439, -2.952], [8.351, 2.088, -2.952], [0.0, 6.264, -2.952], [4.176, 10.439, -2.952], [4.176, 2.088, -2.952], [4.176, 6.264, -2.952], [0.0, 0.0, -1.374], [8.351, 4.176, -1.374], [8.351, 8.351, -1.374], [4.176, 12.527, -1.374], [4.176, 4.176, -1.374], [4.176, 8.351, -1.374], [6.264, 0.0, -0.0], [6.264, 4.176, -0.0], [6.264, 8.351, -0.0], [2.088, 12.527, -0.0], [2.088, 4.176, -0.0], [2.088, 8.351, -0.0], [6.264, 10.439, 1.374], [6.264, 2.088, 1.374], [6.264, 6.264, 1.374], [2.088, 10.439, 1.374], [2.088, 2.088, 1.374], [2.088, 6.264, 1.374], [0.0, 10.439, 2.953], [8.351, 2.088, 2.953], [0.0, 6.264, 2.953], [4.176, 10.439, 2.953], [4.176, 2.088, 2.953], [4.176, 6.264, 2.953], [0.0, 0.0, 4.532], [8.351, 4.176, 4.532], [8.351, 8.351, 4.532], [4.176, 12.527, 4.532], [4.176, 4.176, 4.532], [4.176, 8.351, 4.532], [6.264, 0.0, 5.905], [6.264, 4.176, 5.905], [6.264, 8.351, 5.905], [2.088, 12.527, 5.905], [2.088, 4.176, 5.905], [2.088, 8.351, 5.905], [6.243, 10.434, 7.293], [6.23, 2.082, 7.285], [6.24, 6.275, 7.291], [2.115, 10.435, 7.287], [2.109, 2.086, 7.289], [2.108, 6.273, 7.295], [8.34, 2.068, 8.802], [-0.003, 6.313, 8.821], [0.01, 10.415, 8.813], [4.175, 6.285, 8.937], [4.175, 10.418, 8.934], [4.173, 2.069, 8.938], [8.326, 4.19, 10.307], [0.016, 12.499, 10.367], [-0.0, 8.374, 10.452], [4.197, 4.181, 10.523], [4.175, 12.498, 10.56], [4.192, 8.355, 10.602], [1.962, 4.193, 11.726], [6.387, 4.204, 11.794], [6.374, 12.48, 11.823], [1.987, 12.443, 11.85], [6.355, 8.426, 11.909], [2.006, 8.357, 11.93], [1.617, 2.104, 13.057], [6.815, 2.056, 13.108], [1.66, 6.218, 13.25], [6.688, 6.336, 13.297], [1.476, 10.39, 13.365], [6.695, 10.503, 13.383], [4.185, 5.733, 13.749], [4.233, 2.313, 13.759], [0.039, 2.238, 14.888], [0.019, 6.041, 15.06], [8.217, 10.186, 15.235], [4.247, 0.217, 15.215], [7.212, 8.088, 15.389], [2.559, 2.154, 15.372], [7.023, 4.208, 15.415], [2.582, 11.025, 15.368], [5.356, 10.758, 15.381], [5.071, 7.096, 15.375], [1.147, 0.305, 15.383], [1.569, 8.337, 15.431], [1.293, 4.061, 15.458], [5.931, 2.078, 15.426], [3.857, 9.04, 15.441], [4.555, 4.127, 15.369], [7.232, 12.495, 15.472], [2.642, 5.95, 15.532], [6.881, 10.815, 17.134], [1.188, 6.766, 17.135], [7.252, 1.572, 17.18], [4.218, 2.298, 17.078], [5.678, 8.784, 17.127], [6.711, 6.402, 17.156], [1.76, 9.805, 17.188], [2.855, 0.35, 17.159], [4.428, 5.658, 17.171], [2.752, 4.058, 17.232], [5.4, 0.158, 17.199], [8.183, 8.617, 17.336], [1.058, 2.189, 17.275], [3.325, 7.762, 17.26], [0.588, 11.786, 17.287], [0.134, 4.679, 17.359], [6.037, 3.705, 17.369], [3.926, 10.565, 17.4], [6.716, 4.977, 19.097], [1.172, 0.686, 19.042], [4.012, 9.022, 19.084], [1.411, 3.85, 19.061], [4.129, 12.334, 19.07], [6.815, 8.25, 19.095], [2.543, 5.953, 18.949], [5.429, 1.83, 19.098], [8.216, 10.243, 19.176], [7.732, 2.802, 19.062], [2.188, 11.115, 19.097], [4.968, 6.882, 19.04], [1.705, 8.452, 19.11], [4.432, 4.244, 19.154], [7.246, 0.079, 19.023], [0.018, 6.566, 19.084], [2.94, 2.148, 19.023], [5.71, 10.564, 19.092], [1.405, 6.653, 20.867], [4.174, 2.467, 20.926], [6.964, 10.824, 20.971], [3.356, 7.814, 20.905], [6.147, 3.635, 20.916], [0.536, 12.061, 20.929], [4.35, 5.712, 20.925], [7.148, 1.512, 20.9], [1.536, 9.922, 20.951], [0.11, 4.647, 20.844], [2.88, 0.452, 20.927], [5.647, 8.799, 20.976], [1.048, 2.197, 20.887], [3.81, 10.546, 20.921], [6.594, 6.389, 20.949], [2.642, 4.201, 20.914], [5.425, 12.546, 20.924], [8.195, 8.391, 20.938], [6.767, 4.858, 22.737], [1.13, 0.791, 22.776], [3.94, 9.089, 22.761], [1.307, 4.002, 22.72], [4.104, 12.341, 22.768], [6.915, 8.119, 22.795], [2.664, 6.007, 22.702], [5.396, 1.828, 22.778], [8.166, 10.139, 22.837], [7.754, 2.72, 22.777], [2.131, 11.181, 22.776], [4.944, 6.986, 22.775], [1.7, 8.402, 22.732], [4.485, 4.251, 22.766], [7.219, 0.079, 22.782], [0.115, 6.387, 22.733], [2.848, 2.28, 22.772], [5.621, 10.615, 22.773], [1.493, 6.524, 24.572], [4.142, 2.471, 24.639], [6.87, 10.95, 24.606], [3.326, 7.876, 24.62], [6.095, 3.651, 24.597], [0.504, 12.073, 24.608], [4.314, 5.732, 24.61], [7.149, 1.532, 24.678], [1.547, 9.845, 24.566], [0.07, 4.557, 24.534], [2.856, 0.477, 24.586], [5.74, 8.834, 24.67], [1.052, 2.221, 24.687], [3.82, 10.539, 24.574], [6.598, 6.348, 24.535], [2.595, 4.246, 24.593], [5.346, 12.627, 24.662], [8.291, 8.225, 24.6]]}, "structure_relaxed_in_r2scan": {"lattice_angstrom": [[8.351, 0.0, 0.0], [0.0, 12.527, 0.0], [3.913, 4.236, 42.439]], "species": ["Ni", "Ni", "Ni", "Ni", "Ni", "Ni", "Ni", "Si", "Si", "Ni", "Ni", "Si", "Ni", "Si", "Si", "Si", "Ni", "Ni", "Ni", "Si", "Si", "Ni", "Ni", "Si", "Si", "Si", "Ni", "Ni", "Ni", "Ni", "Ni", "Ni", "Si", "Ni", "Ni", "Ni", "Ga", "Ga", "Ga", "As", "As", "As", "As", "As", "As", "Ga", "Ga", "Ga", "Ga", "Ga", "Ga", "Sb", "Sb", "Sb", "Sb", "Sb", "Sb", "Ga", "Ga", "Ga", "Ga", "Ga", "Ga", "As", "As", "As", "As", "As", "As", "Ga", "Ga", "Ga", "Ga", "Ga", "Ga", "Sb", "Sb", "Sb", "Sb", "Sb", "Sb", "Ga", "Ga", "Ga", "Ga", "Ga", "Ga", "As", "As", "As", "As", "As", "As", "Ga", "Ga", "Ga", "Ga", "Ga", "Ga", "Sb", "Sb", "Sb", "Sb", "Sb", "Sb", "Ga", "Ga", "Ga", "Ga", "Ga", "Ga", "As", "As", "As", "As", "As", "As", "Ga", "Ga", "Ga", "Ga", "Ga", "Ga", "Sb", "Sb", "Sb", "Sb", "Sb", "Sb", "Ga", "Ga", "Ga", "Ga", "Ga", "Ga", "As", "As", "As", "As", "As", "As", "Ga", "Ga", "Ga", "Ga", "Ga", "Ga", "As", "As", "Ni", "Ni", "Ni", "Si", "Si", "Ni", "Si", "Ni", "Ni", "Ni", "Si", "Ni", "Si", "Ni", "Si", "Ni", "Ni", "Ni", "Si", "Si", "Si", "Si", "Ni", "Ni", "Si", "Ni", "Si", "Ni", "Ni", "Ni", "Ni", "Ni", "Ni", "Ni", "Ni", "Ni", "Si", "Si", "Si", "Si", "Si", "Si", "Ni", "Ni", "Ni", "Ni", "Ni", "Ni", "Ni", "Ni", "Ni", "Ni", "Ni", "Ni", "Si", "Si", "Si", "Ni", "Ni", "Ni", "Si", "Si", "Si", "Ni", "Ni", "Ni", "Ni", "Ni", "Ni", "Ni", "Ni", "Ni", "Si", "Si", "Si", "Si", "Si", "Si", "Ni", "Ni", "Ni", "Ni", "Ni", "Ni", "Ni", "Ni", "Ni", "Ni", "Ni", "Ni", "Si", "Si", "Si", "Ni", "Ni", "Ni", "Si", "Si", "Si", "Ni", "Ni", "Ni", "Ni", "Ni", "Ni", "Ni", "Ni", "Ni"], "cartesian_positions_angstrom": [[6.518, 7.025, -16.192], [4.17, 5.846, -16.153], [4.564, 2.102, -16.136], [3.814, 11.223, -16.034], [0.507, 12.568, -16.035], [1.073, 2.735, -16.035], [1.646, 6.472, -15.981], [2.78, 0.723, -16.002], [0.107, 4.771, -15.949], [1.506, 10.129, -15.933], [3.378, 8.374, -15.938], [5.533, 9.077, -15.934], [7.364, 10.476, -15.911], [5.886, 12.235, -15.899], [3.134, 3.829, -15.922], [0.123, 8.167, -15.856], [7.021, 1.771, -15.851], [6.136, 4.364, -15.864], [7.932, 6.252, -14.375], [3.214, 10.074, -14.205], [3.068, 6.508, -14.256], [2.819, 2.207, -14.266], [5.447, 10.581, -14.23], [0.576, 1.513, -14.198], [5.502, 2.726, -14.225], [5.608, 6.36, -14.28], [2.181, 12.088, -14.16], [1.792, 4.586, -14.22], [6.89, 8.551, -14.11], [4.757, 0.557, -14.111], [7.71, 3.457, -14.091], [1.654, 8.356, -14.084], [0.23, 10.313, -14.013], [7.314, 12.402, -13.926], [4.288, 4.614, -13.529], [4.27, 8.218, -13.356], [0.127, 5.007, -12.434], [0.028, 7.582, -12.416], [3.136, 0.69, -12.299], [0.766, 11.807, -12.25], [5.775, 12.506, -12.042], [6.142, 3.97, -12.047], [2.441, 4.26, -11.868], [6.07, 8.465, -11.834], [2.345, 8.268, -11.744], [6.216, 1.961, -10.541], [6.372, 6.265, -10.525], [2.279, 2.113, -10.511], [6.03, 10.539, -10.497], [1.802, 10.3, -10.456], [2.299, 6.212, -10.358], [0.06, 2.056, -9.042], [0.104, 6.232, -8.868], [3.968, 10.515, -8.904], [8.121, 10.415, -8.842], [4.247, 2.138, -8.799], [4.352, 6.27, -8.8], [0.002, 0.021, -7.322], [8.35, 4.107, -7.328], [8.332, 8.327, -7.27], [4.166, 12.558, -7.265], [4.199, 4.192, -7.228], [4.18, 8.416, -7.298], [6.264, 0.0, -5.906], [6.264, 4.176, -5.906], [6.264, 8.351, -5.906], [2.088, 12.527, -5.906], [2.088, 4.176, -5.906], [2.088, 8.351, -5.906], [6.264, 10.439, -4.532], [6.264, 2.088, -4.532], [6.264, 6.264, -4.532], [2.088, 10.439, -4.532], [2.088, 2.088, -4.532], [2.088, 6.264, -4.532], [0.0, 10.439, -2.952], [8.351, 2.088, -2.952], [0.0, 6.264, -2.952], [4.176, 10.439, -2.952], [4.176, 2.088, -2.952], [4.176, 6.264, -2.952], [0.0, 0.0, -1.374], [8.351, 4.176, -1.374], [8.351, 8.351, -1.374], [4.176, 12.527, -1.374], [4.176, 4.176, -1.374], [4.176, 8.351, -1.374], [6.264, 0.0, -0.0], [6.264, 4.176, -0.0], [6.264, 8.351, -0.0], [2.088, 12.527, -0.0], [2.088, 4.176, -0.0], [2.088, 8.351, -0.0], [6.264, 10.439, 1.374], [6.264, 2.088, 1.374], [6.264, 6.264, 1.374], [2.088, 10.439, 1.374], [2.088, 2.088, 1.374], [2.088, 6.264, 1.374], [0.0, 10.439, 2.953], [8.351, 2.088, 2.953], [0.0, 6.264, 2.953], [4.176, 10.439, 2.953], [4.176, 2.088, 2.953], [4.176, 6.264, 2.953], [0.0, 0.0, 4.532], [8.351, 4.176, 4.532], [8.351, 8.351, 4.532], [4.176, 12.527, 4.532], [4.176, 4.176, 4.532], [4.176, 8.351, 4.532], [6.264, 0.0, 5.905], [6.264, 4.176, 5.905], [6.264, 8.351, 5.905], [2.088, 12.527, 5.905], [2.088, 4.176, 5.905], [2.088, 8.351, 5.905], [6.236, 10.434, 7.291], [6.224, 2.079, 7.285], [6.233, 6.274, 7.287], [2.125, 10.434, 7.281], [2.11, 2.088, 7.29], [2.113, 6.271, 7.292], [8.336, 2.068, 8.796], [-0.009, 6.318, 8.804], [0.011, 10.418, 8.787], [4.174, 6.28, 8.935], [4.174, 10.413, 8.934], [4.168, 2.067, 8.941], [8.317, 4.198, 10.28], [0.01, 12.489, 10.343], [-0.012, 8.385, 10.42], [4.18, 4.18, 10.523], [4.157, 12.492, 10.554], [4.182, 8.346, 10.597], [1.942, 4.194, 11.717], [6.378, 4.204, 11.795], [6.362, 12.478, 11.794], [1.966, 12.423, 11.848], [6.35, 8.445, 11.887], [1.984, 8.355, 11.901], [1.617, 2.092, 13.044], [6.825, 2.035, 13.1], [1.664, 6.23, 13.249], [6.698, 6.353, 13.294], [1.454, 10.353, 13.377], [6.696, 10.526, 13.389], [4.172, 5.788, 13.757], [4.226, 2.222, 13.739], [0.045, 2.213, 14.879], [0.031, 6.027, 15.068], [8.189, 10.15, 15.251], [4.238, 0.204, 15.183], [7.24, 8.023, 15.413], [2.551, 2.155, 15.377], [7.042, 4.209, 15.436], [2.593, 10.994, 15.37], [5.347, 10.774, 15.388], [5.077, 7.115, 15.392], [1.162, 0.293, 15.407], [1.597, 8.361, 15.456], [1.285, 4.02, 15.473], [5.938, 2.105, 15.41], [3.885, 9.038, 15.442], [4.567, 4.151, 15.353], [7.25, 12.51, 15.514], [2.601, 5.898, 15.562], [6.883, 10.828, 17.136], [1.213, 6.801, 17.156], [7.189, 1.595, 17.189], [4.235, 2.294, 17.05], [5.708, 8.801, 17.14], [6.678, 6.36, 17.181], [1.707, 9.84, 17.181], [2.876, 0.327, 17.147], [4.393, 5.645, 17.161], [2.754, 4.02, 17.24], [5.381, 0.129, 17.195], [8.183, 8.592, 17.354], [1.021, 2.132, 17.283], [3.349, 7.761, 17.265], [0.573, 11.814, 17.31], [0.194, 4.716, 17.364], [6.056, 3.717, 17.38], [3.896, 10.51, 17.409], [6.789, 4.945, 19.104], [1.238, 0.664, 19.047], [4.076, 8.992, 19.085], [1.407, 3.815, 19.07], [4.125, 12.3, 19.063], [6.812, 8.2, 19.098], [2.511, 5.916, 18.967], [5.406, 1.811, 19.088], [8.181, 10.208, 19.191], [7.724, 2.796, 19.072], [2.177, 11.094, 19.094], [4.959, 6.847, 19.032], [1.751, 8.484, 19.108], [4.472, 4.284, 19.164], [7.288, 0.124, 19.041], [0.03, 6.576, 19.099], [2.96, 2.16, 19.01], [5.706, 10.596, 19.093], [1.424, 6.706, 20.867], [4.19, 2.511, 20.912], [6.969, 10.896, 20.961], [3.388, 7.839, 20.912], [6.165, 3.662, 20.927], [0.568, 12.075, 20.921], [4.284, 5.736, 20.921], [7.086, 1.543, 20.897], [1.478, 9.936, 20.945], [0.162, 4.682, 20.874], [2.92, 0.477, 20.92], [5.709, 8.842, 20.987], [1.015, 2.162, 20.878], [3.772, 10.498, 20.918], [6.556, 6.347, 20.945], [2.643, 4.174, 20.927], [5.412, 12.534, 20.922], [8.2, 8.36, 20.951], [6.832, 4.854, 22.751], [1.193, 0.768, 22.764], [4.026, 9.067, 22.773], [1.315, 3.939, 22.742], [4.092, 12.298, 22.772], [6.913, 8.07, 22.806], [2.622, 5.979, 22.706], [5.363, 1.8, 22.773], [8.125, 10.118, 22.819], [7.736, 2.71, 22.769], [2.122, 11.161, 22.771], [4.937, 6.959, 22.775], [1.761, 8.461, 22.739], [4.536, 4.304, 22.776], [7.267, 0.121, 22.763], [0.132, 6.42, 22.74], [2.875, 2.289, 22.764], [5.628, 10.651, 22.77], [1.514, 6.585, 24.589], [4.167, 2.521, 24.636], [6.885, 10.996, 24.603], [3.359, 7.911, 24.628], [6.125, 3.673, 24.606], [0.515, 12.109, 24.589], [4.256, 5.763, 24.616], [7.089, 1.547, 24.646], [1.485, 9.894, 24.572], [0.118, 4.601, 24.549], [2.885, 0.51, 24.586], [5.791, 8.88, 24.661], [1.015, 2.196, 24.642], [3.779, 10.512, 24.583], [6.566, 6.316, 24.555], [2.61, 4.222, 24.611], [5.33, 12.611, 24.662], [8.303, 8.23, 24.591]]}}, {"contact_face": "(001)", "contact_strains_percent": [1.1, -5.5], "area_angstrom2": 104.6, "formula": "As28Ga61Ni85Sb24Si36", "electron_barrier_eV": 0.18, "hole_barrier_eV": 0.23, "interface_energy_J_per_m2": 1.3, "rough_electron_barriers_at_the_semiconductors_upper_and_lower_faces_from_the_field_in_its_middle_eV": [0.03, 0.33], "k_mesh": [4, 2, 1], "largest_force_eV_per_angstrom": 0.094, "relaxation_settled": true, "thickest_mixed_layer_angstrom": 0.2, "contact_atoms": 121, "contact_atoms_over_3.6_angstrom_from_the_semiconductors": 72, "structure_from_the_learned_potential": {"lattice_angstrom": [[4.176, 4.176, 0.0], [-12.527, 12.527, 0.0], [3.383, -1.528, 38.703]], "species": ["Si", "Si", "Si", "Si", "Si", "Si", "Ni", "Ni", "Ni", "Ni", "Ni", "Ni", "Ni", "Ni", "Ni", "Ni", "Ni", "Ni", "Si", "Si", "Si", "Si", "Si", "Si", "Ni", "Ni", "Ni", "Ni", "Ni", "Ni", "Ni", "Ni", "Ni", "Ni", "Ni", "Ni", "Ga", "Ga", "Ga", "Ni", "As", "Ga", "Ga", "Ga", "As", "As", "As", "As", "Ga", "Ga", "Ga", "Ga", "Ga", "Ga", "Sb", "Sb", "Sb", "Sb", "Sb", "Sb", "Ga", "Ga", "Ga", "Ga", "Ga", "Ga", "As", "As", "As", "As", "As", "As", "Ga", "Ga", "Ga", "Ga", "Ga", "Ga", "Sb", "Sb", "Sb", "Sb", "Sb", "Sb", "Ga", "Ga", "Ga", "Ga", "Ga", "Ga", "As", "As", "As", "As", "As", "As", "Ga", "Ga", "Ga", "Ga", "Ga", "Ga", "Sb", "Sb", "Sb", "Sb", "Sb", "Sb", "Ga", "Ga", "Ga", "Ga", "Ga", "Ga", "As", "As", "As", "As", "As", "As", "Ga", "Ga", "Ga", "Ga", "Ga", "Ga", "Sb", "Sb", "Sb", "Sb", "Sb", "Sb", "Ga", "Ga", "Ga", "Ga", "Ga", "Ga", "Ga", "Ga", "As", "As", "As", "As", "Ga", "Ga", "As", "Ga", "Ga", "Ga", "Ni", "Ni", "Ni", "Ni", "Ni", "Ni", "Ni", "Ni", "Ni", "Ni", "Ni", "Ni", "Si", "Si", "Si", "Si", "Si", "Si", "Ni", "Ni", "Ni", "Ni", "Ni", "Ni", "Ni", "Ni", "Ni", "Ni", "Ni", "Ni", "Si", "Si", "Si", "Si", "Si", "Si", "Ni", "Ni", "Ni", "Ni", "Ni", "Ni", "Ni", "Ni", "Ni", "Ni", "Ni", "Ni", "Si", "Si", "Si", "Si", "Si", "Si", "Ni", "Ni", "Ni", "Ni", "Ni", "Ni", "Ni", "Ni", "Ni", "Ni", "Ni", "Ni", "Si", "Si", "Si", "Si", "Si", "Si", "Ni", "Ni", "Ni", "Ni", "Ni", "Ni", "Ni", "Ni", "Ni", "Ni", "Ni", "Ni"], "cartesian_positions_angstrom": [[-7.046, 9.975, -16.682], [-0.874, 3.721, -16.63], [-3.582, 9.39, -16.65], [-0.099, 8.575, -16.634], [2.616, 3.04, -16.603], [-6.396, 14.885, -16.636], [-6.674, 12.583, -16.401], [-0.432, 6.27, -16.377], [-3.918, 7.119, -16.411], [-7.32, 7.67, -16.365], [-10.191, 13.259, -16.33], [-1.202, 1.391, -16.29], [-8.907, 9.66, -15.485], [-1.954, 8.43, -15.422], [-2.725, 3.313, -15.407], [-8.253, 14.574, -15.404], [0.723, 2.729, -15.388], [-5.404, 9.004, -15.408], [-2.329, 6.082, -15.182], [-8.513, 12.256, -15.134], [-5.028, 11.544, -15.086], [-12.076, 12.936, -15.035], [1.049, 5.221, -14.942], [-5.685, 6.651, -14.963], [2.705, 3.708, -14.276], [-6.957, 10.683, -14.368], [-10.434, 11.4, -14.322], [-4.122, 5.076, -14.185], [-0.972, 4.448, -14.197], [-3.524, 9.995, -14.164], [-6.555, 13.085, -14.001], [-7.268, 8.238, -13.979], [-3.784, 7.537, -13.952], [-0.51, 6.89, -13.918], [-10.301, 13.803, -13.841], [-1.205, 1.93, -13.815], [0.649, 3.1, -12.992], [-8.191, 14.813, -12.99], [-8.783, 9.862, -12.995], [-8.512, 12.272, -12.828], [-2.747, 3.396, -12.77], [-1.91, 8.713, -12.82], [-5.363, 9.093, -12.806], [-2.376, 5.94, -12.569], [-3.323, 11.146, -12.115], [2.554, 4.064, -11.838], [-10.564, 12.383, -11.839], [-6.499, 12.643, -11.696], [-5.948, 10.369, -10.714], [2.065, 6.234, -10.647], [-10.427, 14.505, -10.418], [-2.127, 7.054, -10.405], [-2.09, 9.762, -10.359], [-6.246, 14.621, -10.232], [-0.014, 6.323, -8.982], [-0.058, 2.154, -8.933], [-8.152, 10.393, -8.956], [-4.179, 6.312, -8.919], [-8.389, 14.596, -8.753], [-4.141, 10.381, -8.788], [-8.33, 8.369, -7.293], [-8.332, 12.444, -7.284], [-4.133, 4.2, -7.322], [-4.217, 8.325, -7.235], [-0.019, 0.055, -7.288], [-0.015, 4.234, -7.318], [-6.264, 12.527, -5.906], [-10.439, 12.527, -5.906], [-2.088, 8.351, -5.906], [-6.264, 8.351, -5.906], [2.088, 4.176, -5.906], [-2.088, 4.176, -5.906], [-6.264, 10.439, -4.532], [-10.439, 10.439, -4.532], [-2.088, 6.264, -4.532], [-6.264, 6.264, -4.532], [-10.439, 14.615, -4.532], [2.088, 6.264, -4.532], [-4.176, 10.439, -2.952], [-8.351, 10.439, -2.952], [0.0, 6.264, -2.952], [-4.176, 6.264, -2.952], [-8.351, 14.615, -2.952], [0.0, 2.088, -2.952], [-8.351, 8.351, -1.374], [-8.351, 12.527, -1.374], [-4.176, 4.176, -1.374], [-4.176, 8.351, -1.374], [0.0, 0.0, -1.374], [0.0, 4.176, -1.374], [-6.264, 12.527, -0.0], [-10.439, 12.527, -0.0], [-2.088, 8.351, -0.0], [-6.264, 8.351, -0.0], [2.088, 4.176, -0.0], [-2.088, 4.176, -0.0], [-6.264, 10.439, 1.374], [-10.439, 10.439, 1.374], [-2.088, 6.264, 1.374], [-6.264, 6.264, 1.374], [-10.439, 14.615, 1.374], [2.088, 6.264, 1.374], [-4.176, 10.439, 2.953], [-8.351, 10.439, 2.953], [0.0, 6.264, 2.953], [-4.176, 6.264, 2.953], [-8.351, 14.615, 2.953], [0.0, 2.088, 2.953], [-8.351, 8.351, 4.532], [-8.351, 12.527, 4.532], [-4.176, 4.176, 4.532], [-4.176, 8.351, 4.532], [0.0, 0.0, 4.532], [0.0, 4.176, 4.532], [-6.264, 12.527, 5.905], [-10.439, 12.527, 5.905], [-2.088, 8.351, 5.905], [-6.264, 8.351, 5.905], [2.088, 4.176, 5.905], [-2.088, 4.176, 5.905], [-6.277, 10.441, 7.325], [-10.384, 10.454, 7.355], [-2.082, 6.253, 7.238], [-6.29, 6.286, 7.265], [-10.432, 14.622, 7.274], [2.023, 6.235, 7.244], [-0.05, 1.989, 8.77], [-4.164, 6.256, 8.805], [-4.146, 10.653, 8.906], [-0.054, 6.182, 8.876], [-8.371, 14.718, 8.931], [-8.308, 10.427, 9.051], [-3.989, 8.435, 10.242], [-0.103, 8.347, 10.386], [-7.598, 12.609, 10.456], [-0.352, 4.007, 10.408], [-12.114, 12.689, 10.642], [-8.166, 8.395, 10.932], [-10.196, 9.772, 12.022], [-8.948, 14.636, 11.856], [-2.082, 8.351, 11.824], [-5.8, 8.613, 11.827], [-2.411, 3.53, 11.839], [1.193, 2.842, 11.959], [-10.348, 12.313, 12.504], [2.938, 4.698, 12.637], [-6.908, 11.296, 12.666], [-3.28, 10.646, 12.72], [-0.523, 5.381, 12.734], [-4.051, 5.943, 12.792], [-4.952, 12.378, 13.479], [1.455, 6.292, 13.644], [-8.26, 13.128, 13.536], [-2.098, 6.942, 13.65], [0.686, 1.411, 13.714], [-5.572, 7.514, 13.792], [-5.316, 9.923, 13.81], [-8.79, 10.655, 13.941], [-2.437, 4.512, 14.009], [-1.765, 9.281, 14.11], [-8.035, 15.579, 14.047], [1.049, 3.837, 14.068], [-7.235, 9.065, 14.766], [-6.499, 13.997, 14.82], [-0.174, 7.772, 14.832], [-0.867, 2.954, 14.856], [-9.944, 14.749, 14.838], [-3.741, 8.468, 14.881], [-10.26, 12.42, 15.072], [-6.819, 11.605, 15.106], [-3.407, 10.923, 15.168], [2.989, 4.789, 15.182], [-0.498, 5.475, 15.199], [-3.995, 6.122, 15.245], [-4.906, 12.922, 16.038], [-2.063, 7.425, 16.109], [1.433, 6.735, 16.118], [-8.352, 13.662, 16.075], [0.732, 1.856, 16.148], [-5.625, 8.084, 16.149], [-8.689, 11.363, 16.348], [-1.712, 9.968, 16.407], [-2.351, 5.114, 16.417], [-7.919, 16.247, 16.379], [-5.232, 10.629, 16.41], [1.131, 4.433, 16.422], [-6.412, 14.666, 17.184], [-7.178, 9.811, 17.159], [2.676, 2.874, 17.206], [-0.126, 8.459, 17.2], [-0.812, 3.584, 17.211], [-3.655, 9.136, 17.194], [-6.793, 12.237, 17.62], [-3.326, 11.564, 17.666], [-10.227, 12.939, 17.638], [-0.471, 6.028, 17.689], [3.012, 5.316, 17.686], [-3.971, 6.724, 17.701], [-4.866, 13.098, 18.439], [-5.552, 8.256, 18.462], [-8.304, 13.788, 18.455], [1.474, 6.868, 18.459], [0.776, 1.975, 18.469], [-2.023, 7.574, 18.447], [-5.264, 10.556, 18.767], [-1.739, 9.874, 18.755], [-8.722, 11.231, 18.751], [1.07, 4.283, 18.759], [-7.978, 16.097, 18.757], [-2.415, 4.993, 18.764], [-6.464, 14.144, 19.718], [-7.18, 9.296, 19.699], [-9.91, 14.842, 19.711], [-0.152, 7.894, 19.696], [-0.847, 3.023, 19.707], [-3.657, 8.606, 19.68], [-6.872, 11.6, 20.013], [-3.376, 10.914, 19.978], [-10.322, 12.267, 20.034], [-0.548, 5.342, 19.982], [2.923, 4.62, 19.993], [-4.036, 6.02, 20.0], [-4.931, 12.44, 20.803], [-5.592, 7.568, 20.743], [-8.405, 13.125, 20.828], [1.396, 6.179, 20.788], [0.674, 1.292, 20.792], [-2.108, 6.902, 20.761], [-5.245, 9.989, 21.264], [-1.751, 9.336, 21.251], [-8.762, 10.707, 21.289], [0.995, 3.757, 21.267], [-8.068, 15.554, 21.284], [-2.409, 4.438, 21.268]]}, "structure_relaxed_in_r2scan": {"lattice_angstrom": [[4.176, 4.176, 0.0], [-12.527, 12.527, 0.0], [3.394, -1.563, 38.702]], "species": ["Si", "Si", "Si", "Si", "Si", "Si", "Ni", "Ni", "Ni", "Ni", "Ni", "Ni", "Ni", "Ni", "Ni", "Ni", "Ni", "Ni", "Si", "Si", "Si", "Si", "Si", "Si", "Ni", "Ni", "Ni", "Ni", "Ni", "Ni", "Ni", "Ni", "Ni", "Ni", "Ni", "Ni", "Ga", "Ga", "Ga", "Ni", "As", "Ga", "Ga", "Ga", "As", "As", "As", "As", "Ga", "Ga", "Ga", "Ga", "Ga", "Ga", "Sb", "Sb", "Sb", "Sb", "Sb", "Sb", "Ga", "Ga", "Ga", "Ga", "Ga", "Ga", "As", "As", "As", "As", "As", "As", "Ga", "Ga", "Ga", "Ga", "Ga", "Ga", "Sb", "Sb", "Sb", "Sb", "Sb", "Sb", "Ga", "Ga", "Ga", "Ga", "Ga", "Ga", "As", "As", "As", "As", "As", "As", "Ga", "Ga", "Ga", "Ga", "Ga", "Ga", "Sb", "Sb", "Sb", "Sb", "Sb", "Sb", "Ga", "Ga", "Ga", "Ga", "Ga", "Ga", "As", "As", "As", "As", "As", "As", "Ga", "Ga", "Ga", "Ga", "Ga", "Ga", "Sb", "Sb", "Sb", "Sb", "Sb", "Sb", "Ga", "Ga", "Ga", "Ga", "Ga", "Ga", "Ga", "Ga", "As", "As", "As", "As", "Ga", "Ga", "As", "Ga", "Ga", "Ga", "Ni", "Ni", "Ni", "Ni", "Ni", "Ni", "Ni", "Ni", "Ni", "Ni", "Ni", "Ni", "Si", "Si", "Si", "Si", "Si", "Si", "Ni", "Ni", "Ni", "Ni", "Ni", "Ni", "Ni", "Ni", "Ni", "Ni", "Ni", "Ni", "Si", "Si", "Si", "Si", "Si", "Si", "Ni", "Ni", "Ni", "Ni", "Ni", "Ni", "Ni", "Ni", "Ni", "Ni", "Ni", "Ni", "Si", "Si", "Si", "Si", "Si", "Si", "Ni", "Ni", "Ni", "Ni", "Ni", "Ni", "Ni", "Ni", "Ni", "Ni", "Ni", "Ni", "Si", "Si", "Si", "Si", "Si", "Si", "Ni", "Ni", "Ni", "Ni", "Ni", "Ni", "Ni", "Ni", "Ni", "Ni", "Ni", "Ni"], "cartesian_positions_angstrom": [[-7.079, 9.931, -16.711], [-0.877, 3.663, -16.666], [-3.611, 9.332, -16.672], [-0.136, 8.543, -16.665], [2.609, 3.019, -16.653], [-6.404, 14.841, -16.686], [-6.687, 12.59, -16.376], [-0.451, 6.283, -16.334], [-3.933, 7.095, -16.379], [-7.348, 7.665, -16.338], [-10.193, 13.272, -16.32], [-1.204, 1.385, -16.287], [-8.91, 9.646, -15.499], [-1.965, 8.401, -15.431], [-2.716, 3.364, -15.427], [-8.251, 14.6, -15.43], [0.744, 2.724, -15.412], [-5.434, 9.025, -15.405], [-2.326, 6.119, -15.115], [-8.515, 12.31, -15.102], [-5.049, 11.56, -15.051], [-12.066, 12.964, -15.026], [1.065, 5.259, -14.947], [-5.713, 6.689, -14.944], [2.704, 3.728, -14.323], [-6.99, 10.689, -14.403], [-10.428, 11.396, -14.393], [-4.167, 5.11, -14.267], [-0.93, 4.457, -14.26], [-3.533, 9.986, -14.229], [-6.567, 13.092, -13.963], [-7.303, 8.229, -13.936], [-3.815, 7.557, -13.92], [-0.466, 6.903, -13.867], [-10.274, 13.807, -13.847], [-1.199, 1.95, -13.839], [0.653, 3.115, -13.007], [-8.169, 14.864, -12.988], [-8.81, 9.899, -12.996], [-8.538, 12.276, -12.81], [-2.701, 3.402, -12.697], [-1.897, 8.739, -12.855], [-5.404, 9.107, -12.765], [-2.402, 5.907, -12.547], [-3.37, 11.059, -12.124], [2.536, 4.034, -11.815], [-10.581, 12.436, -11.816], [-6.56, 12.642, -11.648], [-5.91, 10.418, -10.7], [2.046, 6.202, -10.61], [-10.403, 14.493, -10.36], [-2.108, 7.092, -10.397], [-2.05, 9.722, -10.357], [-6.225, 14.628, -10.227], [-0.032, 6.298, -8.951], [-0.06, 2.149, -8.924], [-8.124, 10.391, -8.957], [-4.157, 6.303, -8.924], [-8.354, 14.599, -8.73], [-4.105, 10.375, -8.782], [-8.324, 8.366, -7.294], [-8.329, 12.433, -7.279], [-4.124, 4.194, -7.325], [-4.22, 8.306, -7.239], [-0.023, 0.059, -7.278], [-0.019, 4.223, -7.305], [-6.264, 12.527, -5.906], [-10.439, 12.527, -5.906], [-2.088, 8.351, -5.906], [-6.264, 8.351, -5.906], [2.088, 4.176, -5.906], [-2.088, 4.176, -5.906], [-6.264, 10.439, -4.532], [-10.439, 10.439, -4.532], [-2.088, 6.264, -4.532], [-6.264, 6.264, -4.532], [-10.439, 14.615, -4.532], [2.088, 6.264, -4.532], [-4.176, 10.439, -2.952], [-8.351, 10.439, -2.952], [0.0, 6.264, -2.952], [-4.176, 6.264, -2.952], [-8.351, 14.615, -2.952], [0.0, 2.088, -2.952], [-8.351, 8.351, -1.374], [-8.351, 12.527, -1.374], [-4.176, 4.176, -1.374], [-4.176, 8.351, -1.374], [0.0, 0.0, -1.374], [0.0, 4.176, -1.374], [-6.264, 12.527, -0.0], [-10.439, 12.527, -0.0], [-2.088, 8.351, -0.0], [-6.264, 8.351, -0.0], [2.088, 4.176, -0.0], [-2.088, 4.176, -0.0], [-6.264, 10.439, 1.374], [-10.439, 10.439, 1.374], [-2.088, 6.264, 1.374], [-6.264, 6.264, 1.374], [-10.439, 14.615, 1.374], [2.088, 6.264, 1.374], [-4.176, 10.439, 2.953], [-8.351, 10.439, 2.953], [0.0, 6.264, 2.953], [-4.176, 6.264, 2.953], [-8.351, 14.615, 2.953], [0.0, 2.088, 2.953], [-8.351, 8.351, 4.532], [-8.351, 12.527, 4.532], [-4.176, 4.176, 4.532], [-4.176, 8.351, 4.532], [0.0, 0.0, 4.532], [0.0, 4.176, 4.532], [-6.264, 12.527, 5.905], [-10.439, 12.527, 5.905], [-2.088, 8.351, 5.905], [-6.264, 8.351, 5.905], [2.088, 4.176, 5.905], [-2.088, 4.176, 5.905], [-6.278, 10.441, 7.333], [-10.398, 10.455, 7.345], [-2.081, 6.249, 7.242], [-6.294, 6.29, 7.264], [-10.454, 14.626, 7.276], [2.006, 6.227, 7.248], [-0.076, 1.988, 8.769], [-4.165, 6.263, 8.789], [-4.142, 10.67, 8.908], [-0.064, 6.204, 8.904], [-8.383, 14.767, 8.908], [-8.324, 10.447, 9.048], [-3.992, 8.436, 10.213], [-0.103, 8.387, 10.403], [-7.607, 12.65, 10.399], [-0.355, 4.009, 10.408], [-12.03, 12.723, 10.666], [-8.129, 8.404, 10.914], [-10.157, 9.74, 11.956], [-8.925, 14.632, 11.867], [-2.104, 8.349, 11.817], [-5.778, 8.616, 11.812], [-2.408, 3.491, 11.83], [1.213, 2.817, 11.931], [-10.332, 12.228, 12.529], [2.945, 4.677, 12.637], [-6.948, 11.288, 12.611], [-3.258, 10.622, 12.704], [-0.551, 5.348, 12.745], [-4.047, 5.899, 12.765], [-4.922, 12.364, 13.439], [1.439, 6.278, 13.622], [-8.264, 13.116, 13.535], [-2.113, 6.931, 13.628], [0.697, 1.413, 13.702], [-5.538, 7.501, 13.77], [-5.312, 9.925, 13.763], [-8.786, 10.634, 13.965], [-2.45, 4.483, 14.063], [-1.756, 9.266, 14.142], [-8.039, 15.565, 14.129], [1.038, 3.838, 14.086], [-7.206, 9.053, 14.734], [-6.497, 13.94, 14.779], [-0.194, 7.741, 14.831], [-0.87, 2.914, 14.836], [-9.958, 14.728, 14.84], [-3.754, 8.482, 14.88], [-10.252, 12.407, 15.071], [-6.796, 11.559, 15.07], [-3.392, 10.927, 15.156], [2.98, 4.776, 15.186], [-0.51, 5.464, 15.216], [-3.99, 6.125, 15.241], [-4.884, 12.948, 16.01], [-2.07, 7.438, 16.095], [1.435, 6.756, 16.1], [-8.338, 13.691, 16.062], [0.73, 1.88, 16.14], [-5.615, 8.086, 16.143], [-8.644, 11.431, 16.365], [-1.702, 10.01, 16.423], [-2.35, 5.176, 16.466], [-7.904, 16.319, 16.423], [-5.204, 10.694, 16.427], [1.14, 4.494, 16.457], [-6.384, 14.708, 17.11], [-7.15, 9.838, 17.11], [2.678, 2.916, 17.161], [-0.125, 8.478, 17.164], [-0.806, 3.618, 17.17], [-3.653, 9.167, 17.161], [-6.771, 12.27, 17.643], [-3.306, 11.581, 17.704], [-10.212, 12.974, 17.671], [-0.459, 6.048, 17.738], [3.016, 5.342, 17.731], [-3.963, 6.738, 17.744], [-4.84, 13.169, 18.377], [-5.538, 8.327, 18.423], [-8.281, 13.867, 18.397], [1.486, 6.934, 18.42], [0.785, 2.037, 18.434], [-2.015, 7.631, 18.413], [-5.254, 10.594, 18.779], [-1.731, 9.888, 18.766], [-8.706, 11.264, 18.748], [1.074, 4.302, 18.79], [-7.969, 16.136, 18.774], [-2.41, 5.012, 18.786], [-6.459, 14.124, 19.679], [-7.182, 9.286, 19.67], [-9.908, 14.822, 19.681], [-0.161, 7.862, 19.685], [-0.853, 2.987, 19.699], [-3.66, 8.584, 19.662], [-6.877, 11.542, 20.047], [-3.386, 10.84, 20.017], [-10.326, 12.194, 20.07], [-0.567, 5.258, 20.034], [2.907, 4.549, 20.051], [-4.056, 5.944, 20.05], [-4.93, 12.422, 20.741], [-5.606, 7.546, 20.68], [-8.409, 13.109, 20.762], [1.376, 6.145, 20.732], [0.675, 1.256, 20.733], [-2.117, 6.868, 20.722], [-5.242, 9.958, 21.301], [-1.765, 9.296, 21.297], [-8.751, 10.676, 21.306], [0.998, 3.702, 21.33], [-8.078, 15.526, 21.316], [-2.428, 4.405, 21.308]]}}, {"contact_face": "(001)", "contact_strains_percent": [2.5, -6.8], "area_angstrom2": 104.6, "formula": "As29Ga62Ni109Sb24Si48", "electron_barrier_eV": 0.1, "hole_barrier_eV": 0.32, "interface_energy_J_per_m2": 1.28, "depth_of_the_deepest_atom_whose_bonding_differs_from_the_bulks_angstrom": 4.2, "k_mesh": [4, 2, 1], "largest_force_eV_per_angstrom": 0.024, "relaxation_settled": true, "thickest_mixed_layer_angstrom": 0.8, "contact_atoms": 157, "contact_atoms_over_3.6_angstrom_from_the_semiconductors": 107, "structure_from_the_learned_potential": {"lattice_angstrom": [[8.351, 0.0, 0.0], [0.0, 12.527, 0.0], [2.02, -1.843, 42.647]], "species": ["Si", "Si", "Si", "Si", "Si", "Si", "Ni", "Ni", "Ni", "Ni", "Ni", "Ni", "Ni", "Ni", "Ni", "Ni", "Ni", "Ni", "Si", "Si", "Si", "Si", "Si", "Si", "Ni", "Ni", "Ni", "Ni", "Ni", "Ni", "Ni", "Ni", "Ni", "Ni", "Ga", "Ni", "Ga", "Ga", "Ni", "Ga", "As", "Ga", "Ga", "As", "Ga", "As", "Ga", "As", "As", "Ga", "Ga", "Ga", "Ga", "Ga", "Sb", "Sb", "Sb", "Sb", "Sb", "Sb", "Ga", "Ga", "Ga", "Ga", "Ga", "Ga", "As", "As", "As", "As", "As", "As", "Ga", "Ga", "Ga", "Ga", "Ga", "Ga", "Sb", "Sb", "Sb", "Sb", "Sb", "Sb", "Ga", "Ga", "Ga", "Ga", "Ga", "Ga", "As", "As", "As", "As", "As", "As", "Ga", "Ga", "Ga", "Ga", "Ga", "Ga", "Sb", "Sb", "Sb", "Sb", "Sb", "Sb", "Ga", "Ga", "Ga", "Ga", "Ga", "Ga", "As", "As", "As", "As", "As", "As", "Ga", "Ga", "Ga", "Ga", "Ga", "Ga", "Sb", "Sb", "Sb", "Sb", "Sb", "Sb", "Ga", "Ga", "Ga", "Ga", "Ga", "Ga", "As", "As", "Ga", "As", "As", "Ga", "As", "Ni", "As", "Ga", "Ga", "Ga", "Ga", "Ga", "Ni", "Ni", "Ni", "Ni", "Ni", "Ni", "Ni", "Ni", "Ni", "Ni", "Ni", "Ni", "Si", "Si", "Si", "Si", "Si", "Si", "Ni", "Ni", "Ni", "Ni", "Ni", "Ni", "Ni", "Ni", "Ni", "Ni", "Ni", "Ni", "Si", "Si", "Si", "Si", "Si", "Si", "Ni", "Ni", "Ni", "Ni", "Ni", "Ni", "Ni", "Ni", "Ni", "Ni", "Ni", "Ni", "Si", "Si", "Si", "Si", "Si", "Si", "Ni", "Ni", "Ni", "Ni", "Ni", "Ni", "Ni", "Ni", "Ni", "Ni", "Ni", "Ni", "Si", "Si", "Si", "Si", "Si", "Si", "Ni", "Ni", "Ni", "Ni", "Ni", "Ni", "Ni", "Ni", "Ni", "Ni", "Ni", "Ni", "Si", "Si", "Si", "Si", "Si", "Si", "Ni", "Ni", "Ni", "Ni", "Ni", "Ni", "Ni", "Ni", "Ni", "Ni", "Ni", "Ni", "Si", "Si", "Si", "Si", "Si", "Si", "Ni", "Ni", "Ni", "Ni", "Ni", "Ni", "Ni", "Ni", "Ni", "Ni", "Ni", "Ni"], "cartesian_positions_angstrom": [[4.163, 10.314, -16.646], [6.936, 8.268, -16.435], [6.965, 2.033, -16.473], [1.486, 12.536, -16.434], [4.129, 4.048, -16.417], [1.392, 6.049, -16.359], [2.584, 8.028, -16.245], [2.658, 2.009, -16.192], [5.435, 12.229, -16.149], [8.142, 10.194, -16.142], [5.45, 5.97, -16.096], [8.287, 3.956, -16.115], [0.38, 7.712, -15.198], [5.762, 9.818, -15.213], [0.408, 1.587, -15.222], [5.937, 3.618, -15.18], [3.166, 11.59, -15.132], [3.23, 5.628, -15.046], [4.432, 7.657, -14.973], [4.436, 1.354, -14.974], [1.666, 9.72, -14.901], [7.296, 5.58, -14.864], [7.06, 11.666, -14.703], [1.688, 3.453, -14.664], [6.499, 7.602, -14.195], [0.898, 11.798, -14.274], [6.534, 1.377, -14.202], [1.027, 5.548, -14.012], [3.812, 3.405, -13.872], [2.489, 1.21, -13.867], [2.497, 7.908, -13.798], [7.859, 9.661, -13.749], [5.027, 12.04, -13.6], [7.898, 3.491, -13.603], [4.062, 9.865, -13.452], [5.582, 5.341, -13.235], [0.21, 1.208, -12.821], [0.429, 7.604, -12.699], [4.628, 7.708, -12.603], [3.173, 5.5, -12.597], [5.77, 3.136, -12.603], [2.91, 12.059, -12.349], [0.184, 11.158, -12.076], [6.631, 8.687, -11.9], [7.9, 5.273, -12.038], [6.281, -0.034, -11.71], [2.964, 2.336, -11.827], [2.624, 8.236, -11.448], [0.683, 3.103, -11.239], [5.82, 6.303, -10.952], [2.236, 10.49, -10.501], [6.316, 10.497, -10.233], [5.917, 1.945, -10.287], [2.171, 6.035, -10.318], [8.207, 6.253, -9.022], [3.675, 2.082, -8.993], [0.148, 10.429, -8.81], [8.151, 2.166, -8.897], [4.271, 6.187, -8.786], [4.191, 10.427, -8.762], [0.028, 0.016, -7.289], [8.327, 4.26, -7.308], [8.365, 8.267, -7.304], [4.154, 12.593, -7.304], [4.18, 4.078, -7.287], [4.184, 8.298, -7.246], [6.264, 0.0, -5.906], [6.264, 4.176, -5.906], [6.264, 8.351, -5.906], [2.088, 12.527, -5.906], [2.088, 4.176, -5.906], [2.088, 8.351, -5.906], [6.264, 10.439, -4.532], [6.264, 2.088, -4.532], [6.264, 6.264, -4.532], [2.088, 10.439, -4.532], [2.088, 2.088, -4.532], [2.088, 6.264, -4.532], [0.0, 10.439, -2.952], [8.351, 2.088, -2.952], [0.0, 6.264, -2.952], [4.176, 10.439, -2.952], [4.176, 2.088, -2.952], [4.176, 6.264, -2.952], [0.0, 0.0, -1.374], [8.351, 4.176, -1.374], [8.351, 8.351, -1.374], [4.176, 12.527, -1.374], [4.176, 4.176, -1.374], [4.176, 8.351, -1.374], [6.264, 0.0, -0.0], [6.264, 4.176, -0.0], [6.264, 8.351, -0.0], [2.088, 12.527, -0.0], [2.088, 4.176, -0.0], [2.088, 8.351, -0.0], [6.264, 10.439, 1.374], [6.264, 2.088, 1.374], [6.264, 6.264, 1.374], [2.088, 10.439, 1.374], [2.088, 2.088, 1.374], [2.088, 6.264, 1.374], [0.0, 10.439, 2.953], [8.351, 2.088, 2.953], [0.0, 6.264, 2.953], [4.176, 10.439, 2.953], [4.176, 2.088, 2.953], [4.176, 6.264, 2.953], [0.0, 0.0, 4.532], [8.351, 4.176, 4.532], [8.351, 8.351, 4.532], [4.176, 12.527, 4.532], [4.176, 4.176, 4.532], [4.176, 8.351, 4.532], [6.264, 0.0, 5.905], [6.264, 4.176, 5.905], [6.264, 8.351, 5.905], [2.088, 12.527, 5.905], [2.088, 4.176, 5.905], [2.088, 8.351, 5.905], [6.347, 10.425, 7.304], [6.146, 2.092, 7.265], [6.339, 6.266, 7.286], [2.066, 10.44, 7.298], [2.037, 2.095, 7.2], [2.084, 6.265, 7.342], [-0.053, 2.205, 8.715], [4.024, 2.014, 8.855], [4.202, 10.342, 8.807], [4.26, 6.278, 8.874], [0.047, 10.474, 9.046], [0.018, 6.193, 9.024], [8.074, 0.262, 10.374], [4.06, 12.391, 10.376], [4.398, 4.128, 10.332], [4.303, 8.338, 10.537], [8.364, 8.319, 10.618], [8.442, 3.984, 10.644], [5.984, 0.608, 11.697], [6.284, 3.764, 11.861], [1.419, 6.622, 12.333], [6.254, 9.066, 11.953], [3.156, 4.921, 12.264], [2.933, 11.493, 12.398], [1.115, 0.872, 12.349], [7.98, 7.908, 12.942], [3.596, 8.094, 13.063], [0.91, 3.679, 13.054], [0.897, 9.874, 13.202], [6.51, 5.831, 13.157], [6.52, 11.344, 13.165], [3.356, 1.589, 13.224], [5.62, 2.145, 13.514], [5.729, 8.042, 14.022], [4.25, 6.01, 14.113], [0.389, 12.021, 14.08], [3.083, 10.035, 14.207], [3.098, 3.772, 14.213], [0.255, 5.793, 14.278], [1.614, 7.906, 14.594], [7.298, 3.633, 14.603], [4.416, 12.178, 14.407], [7.329, 9.808, 14.794], [1.34, 1.785, 14.671], [7.498, 1.366, 14.734], [5.116, 3.879, 15.249], [7.789, 7.697, 15.31], [5.128, 10.078, 15.296], [2.382, 12.202, 15.366], [2.376, 5.849, 15.417], [6.547, 12.054, 15.61], [6.415, 5.833, 15.623], [3.753, 1.777, 15.608], [1.073, 3.966, 15.689], [3.797, 8.005, 15.66], [1.127, 10.238, 15.743], [6.094, 2.07, 16.409], [6.044, 8.344, 16.577], [0.455, 12.71, 16.522], [3.349, 10.483, 16.662], [0.482, 6.263, 16.688], [3.304, 4.15, 16.669], [7.579, 4.331, 16.876], [2.047, 8.551, 16.932], [1.968, 2.257, 16.901], [4.786, 0.152, 16.857], [7.7, 10.708, 16.997], [4.76, 6.422, 16.958], [8.26, 8.55, 17.634], [8.21, 2.301, 17.692], [5.539, 10.595, 17.679], [2.681, 6.423, 17.725], [5.486, 4.306, 17.668], [2.673, 0.185, 17.681], [6.84, 6.447, 18.163], [6.851, 0.205, 18.127], [4.095, 8.519, 18.211], [1.306, 4.346, 18.203], [4.102, 2.233, 18.132], [1.356, 10.631, 18.256], [0.6, 6.424, 18.999], [0.612, 0.198, 18.913], [6.226, 8.562, 18.932], [3.423, 4.329, 18.987], [6.192, 2.274, 18.918], [3.473, 10.633, 18.977], [7.469, 4.229, 19.25], [7.505, 10.51, 19.291], [4.684, 6.292, 19.291], [1.906, 2.132, 19.239], [4.701, 12.586, 19.231], [1.891, 8.364, 19.254], [8.012, 8.097, 20.227], [8.009, 1.829, 20.218], [5.268, 10.201, 20.237], [2.439, 5.988, 20.254], [5.242, 3.912, 20.239], [2.443, 12.277, 20.205], [6.52, 5.877, 20.517], [6.527, 12.181, 20.493], [3.708, 7.957, 20.522], [0.953, 3.789, 20.514], [3.741, 1.715, 20.486], [0.96, 10.031, 20.547], [0.267, 5.874, 21.333], [0.273, 12.132, 21.297], [5.82, 7.953, 21.276], [3.064, 3.784, 21.331], [5.842, 1.713, 21.317], [3.075, 10.062, 21.315], [7.24, 3.777, 21.784], [7.242, 10.022, 21.822], [4.436, 5.868, 21.804], [1.66, 1.705, 21.771], [4.452, 12.156, 21.751], [1.657, 7.979, 21.792], [7.9, 7.908, 22.563], [7.917, 1.698, 22.586], [5.122, 10.088, 22.58], [2.334, 5.894, 22.612], [5.138, 3.799, 22.616], [2.349, 12.15, 22.569], [6.611, 5.97, 22.876], [6.632, 12.262, 22.856], [3.833, 8.11, 22.871], [1.065, 3.923, 22.874], [3.844, 1.838, 22.843], [1.079, 10.199, 22.889], [0.485, 6.253, 23.863], [0.521, 12.564, 23.836], [6.071, 8.391, 23.761], [3.311, 4.244, 23.877], [6.099, 2.123, 23.85], [3.312, 10.505, 23.861], [7.577, 4.301, 24.154], [7.614, 10.622, 24.162], [4.781, 6.424, 24.126], [2.018, 2.274, 24.128], [4.801, 0.16, 24.098], [2.035, 8.555, 24.158], [8.259, 8.502, 24.866], [8.275, 2.231, 24.958], [5.482, 10.612, 24.948], [2.651, 6.457, 24.926], [5.483, 4.291, 24.991], [2.691, 0.192, 24.906], [6.848, 6.38, 25.413], [6.873, 0.141, 25.402], [4.035, 8.54, 25.456], [1.304, 4.325, 25.43], [4.073, 2.261, 25.326], [1.337, 10.608, 25.483]]}, "structure_relaxed_in_r2scan": {"lattice_angstrom": [[8.351, 0.0, 0.0], [0.0, 12.527, 0.0], [2.044, -1.842, 42.621]], "species": ["Si", "Si", "Si", "Si", "Si", "Si", "Ni", "Ni", "Ni", "Ni", "Ni", "Ni", "Ni", "Ni", "Ni", "Ni", "Ni", "Ni", "Si", "Si", "Si", "Si", "Si", "Si", "Ni", "Ni", "Ni", "Ni", "Ni", "Ni", "Ni", "Ni", "Ni", "Ni", "Ga", "Ni", "Ga", "Ga", "Ni", "Ga", "As", "Ga", "Ga", "As", "Ga", "As", "Ga", "As", "As", "Ga", "Ga", "Ga", "Ga", "Ga", "Sb", "Sb", "Sb", "Sb", "Sb", "Sb", "Ga", "Ga", "Ga", "Ga", "Ga", "Ga", "As", "As", "As", "As", "As", "As", "Ga", "Ga", "Ga", "Ga", "Ga", "Ga", "Sb", "Sb", "Sb", "Sb", "Sb", "Sb", "Ga", "Ga", "Ga", "Ga", "Ga", "Ga", "As", "As", "As", "As", "As", "As", "Ga", "Ga", "Ga", "Ga", "Ga", "Ga", "Sb", "Sb", "Sb", "Sb", "Sb", "Sb", "Ga", "Ga", "Ga", "Ga", "Ga", "Ga", "As", "As", "As", "As", "As", "As", "Ga", "Ga", "Ga", "Ga", "Ga", "Ga", "Sb", "Sb", "Sb", "Sb", "Sb", "Sb", "Ga", "Ga", "Ga", "Ga", "Ga", "Ga", "As", "As", "Ga", "As", "As", "Ga", "As", "Ni", "As", "Ga", "Ga", "Ga", "Ga", "Ga", "Ni", "Ni", "Ni", "Ni", "Ni", "Ni", "Ni", "Ni", "Ni", "Ni", "Ni", "Ni", "Si", "Si", "Si", "Si", "Si", "Si", "Ni", "Ni", "Ni", "Ni", "Ni", "Ni", "Ni", "Ni", "Ni", "Ni", "Ni", "Ni", "Si", "Si", "Si", "Si", "Si", "Si", "Ni", "Ni", "Ni", "Ni", "Ni", "Ni", "Ni", "Ni", "Ni", "Ni", "Ni", "Ni", "Si", "Si", "Si", "Si", "Si", "Si", "Ni", "Ni", "Ni", "Ni", "Ni", "Ni", "Ni", "Ni", "Ni", "Ni", "Ni", "Ni", "Si", "Si", "Si", "Si", "Si", "Si", "Ni", "Ni", "Ni", "Ni", "Ni", "Ni", "Ni", "Ni", "Ni", "Ni", "Ni", "Ni", "Si", "Si", "Si", "Si", "Si", "Si", "Ni", "Ni", "Ni", "Ni", "Ni", "Ni", "Ni", "Ni", "Ni", "Ni", "Ni", "Ni", "Si", "Si", "Si", "Si", "Si", "Si", "Ni", "Ni", "Ni", "Ni", "Ni", "Ni", "Ni", "Ni", "Ni", "Ni", "Ni", "Ni"], "cartesian_positions_angstrom": [[4.204, 10.414, -16.68], [6.946, 8.33, -16.498], [7.03, 2.134, -16.523], [1.576, 12.616, -16.45], [4.172, 4.122, -16.495], [1.376, 6.147, -16.425], [2.564, 8.067, -16.23], [2.687, 2.078, -16.134], [5.426, 12.256, -16.126], [8.147, 10.19, -16.124], [5.422, 6.008, -16.09], [8.277, 4.029, -16.093], [0.332, 7.736, -15.208], [5.745, 9.818, -15.228], [0.407, 1.614, -15.238], [5.898, 3.627, -15.188], [3.179, 11.585, -15.076], [3.168, 5.628, -15.118], [4.378, 7.639, -14.961], [4.365, 1.274, -14.894], [1.659, 9.714, -14.881], [7.232, 5.581, -14.832], [7.06, 11.655, -14.741], [1.65, 3.487, -14.685], [6.46, 7.616, -14.238], [0.876, 11.8, -14.339], [6.505, 1.361, -14.335], [0.987, 5.564, -14.064], [3.751, 3.415, -13.884], [2.404, 1.225, -13.832], [2.457, 7.878, -13.784], [7.858, 9.67, -13.708], [5.096, 11.961, -13.551], [7.881, 3.483, -13.613], [4.055, 9.827, -13.44], [5.558, 5.318, -13.221], [0.114, 1.204, -12.842], [0.379, 7.583, -12.687], [4.612, 7.667, -12.594], [3.122, 5.517, -12.641], [5.724, 3.084, -12.682], [2.96, 12.086, -12.353], [0.259, 11.186, -12.118], [6.607, 8.683, -11.881], [7.886, 5.263, -12.05], [6.32, -0.082, -11.65], [2.928, 2.337, -11.831], [2.611, 8.249, -11.447], [0.658, 3.139, -11.223], [5.829, 6.311, -10.943], [2.274, 10.51, -10.504], [6.363, 10.462, -10.194], [5.901, 1.932, -10.311], [2.151, 6.028, -10.34], [8.196, 6.239, -9.003], [3.644, 2.069, -9.01], [0.199, 10.386, -8.804], [8.126, 2.171, -8.89], [4.252, 6.179, -8.79], [4.218, 10.426, -8.758], [0.032, -0.012, -7.308], [8.331, 4.264, -7.29], [8.367, 8.239, -7.287], [4.158, 12.59, -7.307], [4.175, 4.066, -7.296], [4.181, 8.289, -7.25], [6.264, 0.0, -5.906], [6.264, 4.176, -5.906], [6.264, 8.351, -5.906], [2.088, 12.527, -5.906], [2.088, 4.176, -5.906], [2.088, 8.351, -5.906], [6.264, 10.439, -4.532], [6.264, 2.088, -4.532], [6.264, 6.264, -4.532], [2.088, 10.439, -4.532], [2.088, 2.088, -4.532], [2.088, 6.264, -4.532], [0.0, 10.439, -2.952], [8.351, 2.088, -2.952], [0.0, 6.264, -2.952], [4.176, 10.439, -2.952], [4.176, 2.088, -2.952], [4.176, 6.264, -2.952], [0.0, 0.0, -1.374], [8.351, 4.176, -1.374], [8.351, 8.351, -1.374], [4.176, 12.527, -1.374], [4.176, 4.176, -1.374], [4.176, 8.351, -1.374], [6.264, 0.0, -0.0], [6.264, 4.176, -0.0], [6.264, 8.351, -0.0], [2.088, 12.527, -0.0], [2.088, 4.176, -0.0], [2.088, 8.351, -0.0], [6.264, 10.439, 1.374], [6.264, 2.088, 1.374], [6.264, 6.264, 1.374], [2.088, 10.439, 1.374], [2.088, 2.088, 1.374], [2.088, 6.264, 1.374], [0.0, 10.439, 2.953], [8.351, 2.088, 2.953], [0.0, 6.264, 2.953], [4.176, 10.439, 2.953], [4.176, 2.088, 2.953], [4.176, 6.264, 2.953], [0.0, 0.0, 4.532], [8.351, 4.176, 4.532], [8.351, 8.351, 4.532], [4.176, 12.527, 4.532], [4.176, 4.176, 4.532], [4.176, 8.351, 4.532], [6.264, 0.0, 5.905], [6.264, 4.176, 5.905], [6.264, 8.351, 5.905], [2.088, 12.527, 5.905], [2.088, 4.176, 5.905], [2.088, 8.351, 5.905], [6.37, 10.425, 7.301], [6.126, 2.089, 7.282], [6.339, 6.264, 7.285], [2.069, 10.44, 7.301], [2.018, 2.093, 7.203], [2.067, 6.262, 7.351], [-0.066, 2.197, 8.728], [3.99, 1.975, 8.866], [4.224, 10.308, 8.771], [4.25, 6.253, 8.86], [0.057, 10.466, 9.052], [-0.005, 6.178, 9.03], [8.082, 0.245, 10.392], [4.09, 12.333, 10.355], [4.34, 4.101, 10.313], [4.329, 8.318, 10.503], [8.364, 8.308, 10.604], [8.409, 3.977, 10.658], [5.993, 0.593, 11.693], [6.213, 3.812, 11.844], [1.475, 6.73, 12.341], [6.236, 9.075, 11.934], [3.067, 4.911, 12.248], [2.998, 11.531, 12.416], [1.14, 0.909, 12.376], [8.002, 7.959, 12.958], [3.603, 8.113, 13.074], [0.86, 3.626, 13.08], [0.913, 9.904, 13.279], [6.537, 5.832, 13.165], [6.499, 11.331, 13.186], [3.374, 1.595, 13.29], [5.648, 2.186, 13.525], [5.738, 8.027, 14.027], [4.267, 5.978, 14.071], [0.368, 12.062, 14.1], [3.099, 10.042, 14.211], [3.076, 3.787, 14.219], [0.3, 5.797, 14.243], [1.551, 7.96, 14.735], [7.33, 3.636, 14.705], [4.427, 12.173, 14.462], [7.356, 9.826, 14.856], [1.351, 1.824, 14.749], [7.511, 1.391, 14.795], [5.114, 3.863, 15.218], [7.73, 7.663, 15.271], [5.146, 10.056, 15.285], [2.371, 12.241, 15.361], [2.395, 5.878, 15.396], [6.564, 12.06, 15.635], [6.407, 5.822, 15.652], [3.765, 1.784, 15.66], [1.094, 4.009, 15.743], [3.784, 7.957, 15.679], [1.165, 10.298, 15.784], [6.098, 2.089, 16.44], [6.042, 8.344, 16.574], [0.473, 12.75, 16.537], [3.405, 10.56, 16.633], [0.489, 6.302, 16.653], [3.339, 4.206, 16.654], [7.637, 4.409, 16.952], [2.132, 8.668, 17.002], [2.024, 2.337, 16.951], [4.851, 0.211, 16.924], [7.771, 10.778, 17.049], [4.809, 6.468, 17.036], [8.304, 8.591, 17.563], [8.252, 2.346, 17.652], [5.593, 10.623, 17.641], [2.699, 6.49, 17.682], [5.52, 4.342, 17.631], [2.72, 0.235, 17.659], [6.862, 6.485, 18.268], [6.898, 0.215, 18.209], [4.122, 8.562, 18.324], [1.327, 4.386, 18.3], [4.118, 2.284, 18.209], [1.411, 10.641, 18.353], [0.65, 6.491, 18.93], [0.683, 0.238, 18.871], [6.288, 8.635, 18.864], [3.46, 4.397, 18.928], [6.245, 2.325, 18.848], [3.555, 10.731, 18.913], [7.47, 4.239, 19.289], [7.536, 10.524, 19.322], [4.681, 6.298, 19.33], [1.921, 2.142, 19.277], [4.746, 12.636, 19.29], [1.902, 8.373, 19.303], [7.983, 8.057, 20.19], [7.981, 1.76, 20.175], [5.264, 10.167, 20.21], [2.403, 5.946, 20.222], [5.198, 3.84, 20.194], [2.454, 12.257, 20.196], [6.423, 5.758, 20.588], [6.489, 12.08, 20.574], [3.627, 7.849, 20.599], [0.868, 3.678, 20.572], [3.678, 1.641, 20.558], [0.89, 9.922, 20.619], [0.207, 5.805, 21.229], [0.266, 12.064, 21.228], [5.779, 7.893, 21.189], [3.007, 3.727, 21.251], [5.804, 1.642, 21.244], [3.037, 10.004, 21.212], [7.189, 3.705, 21.836], [7.219, 9.97, 21.902], [4.372, 5.82, 21.871], [1.633, 1.641, 21.841], [4.442, 12.085, 21.839], [1.595, 7.914, 21.902], [7.799, 7.793, 22.479], [7.86, 1.608, 22.5], [5.061, 9.972, 22.499], [2.237, 5.774, 22.526], [5.059, 3.719, 22.53], [2.317, 12.072, 22.51], [6.56, 5.899, 22.897], [6.638, 12.221, 22.896], [3.799, 8.083, 22.89], [1.023, 3.853, 22.897], [3.832, 1.79, 22.877], [1.079, 10.186, 22.912], [0.475, 6.258, 23.8], [0.566, 12.603, 23.788], [6.07, 8.38, 23.72], [3.307, 4.256, 23.819], [6.126, 2.16, 23.785], [3.354, 10.54, 23.821], [7.604, 4.352, 24.191], [7.708, 10.706, 24.231], [4.809, 6.486, 24.155], [2.074, 2.32, 24.176], [4.889, 0.242, 24.169], [2.103, 8.66, 24.224], [8.294, 8.531, 24.746], [8.306, 2.263, 24.869], [5.54, 10.644, 24.824], [2.662, 6.497, 24.808], [5.488, 4.35, 24.888], [2.754, 0.223, 24.844], [6.859, 6.44, 25.43], [6.932, 0.181, 25.473], [4.082, 8.581, 25.492], [1.306, 4.384, 25.44], [4.114, 2.324, 25.365], [1.401, 10.647, 25.546]]}}], "notes_on_the_results": {"notes": ["the chemical potentials given are in the middle of the range that the two crystals allow; the search could add or remove atoms at those, as if from a reservoir, and the interface energy includes what that gained; had the two crystals been their only source, with pure elements left over, the same cells would give about 1.9 J/m², or less if those elements reacted in turn", "at electron barriers under 0.19 eV the Fermi level is inside r²SCAN's own conduction band, whose electrons may hold the barrier up"]}, "run_times": ["structure search with the learned potential PET-MAD, 3 runs (234 to 272 atoms): 1,003 to 1,479 s each on 16 vCPUs (AMD EPYC, Intel Xeon).", "r²SCAN relaxation in our DFT code, 3 runs (234 to 272 atoms): 284 to 574 s each on 60 vCPUs (AMD EPYC, Intel Xeon).", "r²SCAN single point in our DFT code (257 atoms): 1,926 s on 60 vCPUs (Intel Xeon).", "r²SCAN single point in our DFT code, 2 runs (234 to 272 atoms): 238 to 274 s each on 60 vCPUs (Intel Xeon)."]}